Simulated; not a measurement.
{"fragment": "H", "formula": "H", "covered_by": "(EtCp)*, 4 in the cell, or 2.5 a nm²", "abbreviations": {"EtCp": "ethylcyclopentadienyl, C7H9"}, "face": "RuAl(100)", "about": "Part of a network of reactions for the thermal atomic layer deposition of RuAl on itself. The slab was cut from the crystal at rev-vdW-DF2's lattice (a = 2.993 Å), and is 8.8 Å thick, with its lowest 57% of atoms held and Al outermost. In rev-vdW-DF2 it had the lowest surface energy of 8 endings of 5 low-index faces that aren't polar, each in its smallest cell, at chemical potentials midway between those of the film's equilibria with its two neighbouring solids. In rev-vdW-DF2's tests of this slab with Cl, CO and an adatom, a finer k-mesh than the energies' moved an energy of adsorption by up to 0.02 eV (0.9%), a wider cell (where the site was the same) by 0.02 eV (0.9%), and more held layers by 0.02 eV (1.2%), where the percentages are of those energies' mean size.", "method": "Plane-wave PAW DFT in our DFT code. rev-vdW-DF2 made the structures and vibrations, from starts that learned potentials proposed, and r²SCAN+rVV10, optB88-vdW and RPBE are single points on those structures. optB88-vdW is close kin to rev-vdW-DF2, so their agreement shows little. RPBE has no dispersion, so it binds large fragments too weakly, to the slab and to each other. A star marks what is adsorbed. Energies are electronic, with no zero-point energy unless they say so. PET-MAD ran with D3 dispersion. The slab is Al72Ru54, with its lowest 72 atoms held, in a cell of 1.61 nm² by 27.5 Å, with a dipole correction. Its k-mesh is 2×2 shifted for structures and 3×3 for energies, which are extrapolated from a Gaussian smearing of 0.2 eV. Each energy had a search for lower electronic states. rev-vdW-DF2's also tested for a magnet, and the other methods have spin only where it found one. In a bond or a structure the slab's atoms are marked (s) and the layer's (l), and z is from the slab's highest atom under the layer alone. Atoms count as bonded within 1.22 times the sum of their covalent radii plus 0.1 Å, and hollows of different stacking aren't told apart. Wavenumbers are with the slab held still, so by the reduced mass the stretch of a bond to one of its atoms is too low, by up to about half where that atom is much the lighter. The layer is held still too, so the stretch of a heavy atom's bond to one of its light atoms can be several times too low. The layer's copies are spectators, and whatever the equation names is added to them. Every structure has that same count, which stay whole on the slab but are arranged anew, and its energy is taken against the layer alone, as its own search arranged it, which needn't be the lowest way. What is added can squeeze the spectators into the rest of a small cell, which can cost more than on a wide face at this coverage. Only a metal atom that is added, bare or in a complex, may bond to spectators, and not if one of its ligands is their like. Any other bond to one counts as another species, and so as another step. Whether such a layer would form, or last at a process's temperature, isn't tested here.", "the_layer_alone_in_rev-vdW-DF2": {"copies_by_their_bonds": {"C to 1 Al": 4}}, "known_errors": ["Against 9 binding energies of H, O and small molecules on Ru, Rh and Ir, derived from measurements, the mean absolute error was 0.33 eV (29% of the mean size) in rev-vdW-DF2, 0.49 (43%) in r²SCAN+rVV10, 0.33 (29%) in optB88-vdW and 0.29 (25%) in RPBE. In rev-vdW-DF2, all of them were too strong. RPBE's error is mostly that of NH₃ and two alkanes, which it binds too weakly or not at all. In rev-vdW-DF2, 7 differences between them of over 0.2 eV (0.61 on average) were 25% off, and 100% had the right sign. So rev-vdW-DF2 missed our pass mark (0.2 eV and 25%, with differences under 50% off and 85% right in sign). Trends between faces are barely tested. No measured case had a halogen, a precursor or a large ligand, or was on Mo or a compound.", "That check is of clean faces. Among spectators only two values were checked, water's binding among O on Ru and CO's barrier to burning among O on Rh (with 0.44 of a layer, against the measured 0.5), and the mean absolute error was 0.18 eV (20% of the mean size) in rev-vdW-DF2, 0.33 (37%) in r²SCAN+rVV10, 0.18 (21%) in optB88-vdW and 0.27 (30%) in RPBE. These are too few for a pass.", "A lower arrangement may exist. A fragment that is no step's reactant has seldom had such a start.", "Of 161 random states and tops on covered faces, a search twice as long from another seed found one lower by over 0.1 eV for 29 (18%), by 1.12 eV at most, and only a higher one for 25. It found one for 1 of the 2 that had none.", "In 14 random cases with no spin in the narrower cells, VASP's r²SCAN+rVV10 gave the saddles' heights over their two ends within 0.008 eV of this program's on average (1.0% of their mean size), and 0.04 eV at worst."], "search": "The learned potential PET-MAD relaxed 68 starts, and then 32 changes to the lowest. Some were set aside, as a spectator broke up (6 starts); it bonded to a spectator (5 starts). Another learned potential relaxed the lowest again. DFT relaxed 5 of the proposed structures.", "reaction": "0.5 H2(g) → H*", "its_energy_eV": {"covered": {"rev-vdW-DF2": 0.1, "r²SCAN+rVV10": 0.35, "optB88-vdW": 0.13, "RPBE": 0.64, "range": "0.54 eV, 177% of their mean size (0.25 eV without RPBE)", "signs": "agree"}, "clean": {"rev-vdW-DF2": -0.19, "r²SCAN+rVV10": -0.1, "optB88-vdW": -0.25, "RPBE": -0.16}}, "rise_from_the_clean_face_eV": {"rev-vdW-DF2": 0.29, "r²SCAN+rVV10": 0.45, "optB88-vdW": 0.37, "RPBE": 0.8, "range": "0.51 eV, 107% of their mean size (0.16 eV without RPBE)", "signs": "agree"}, "in_rev-vdW-DF2": {"bonded": "H to 1 Ru", "bonded_on_the_clean_face": "H to 1 Al", "bonds_to_the_slab_Å": {"H1–Ru(s)": [1.66]}, "bader_charge_e": -0.42, "work_function_eV": {"the_layer_alone": 3.54, "with_it": 3.6}, "wavenumbers_cm-1": "598 684 1821", "to_the_nearest_spectators_Å": ["H1–C(l) 2.67", "H1–C(l) 2.67", "H1–H(l) 4.42"], "structure_Å": "H1 0.00 0.00 0.27; Ru(s) 0.00 0.00 -1.39; C(l) 1.89 -0.83 1.97; C(l) -1.89 0.83 1.97; H(l) -2.33 -2.90 2.66"}, "notes": ["Some of the clean face's values are from a cell of another width."], "run_times": ["a search for a fragment's layers with the learned potential PET-MAD (302 atoms): 15,722 s on 16 vCPUs (Intel Xeon).", "anneals by molecular dynamics, and relaxations with a learned potential, and not DFT (190 atoms): 72 s on one shared H100.", "relaxations with a learned potential, and not DFT, 2 runs (190 to 191 atoms): 3 to 4 s each on one shared H100.", "rev-vdW-DF2 relaxation of a slab in our DFT code, 10 runs (190 to 191 atoms): 340 to 1,623 s each on 16 vCPUs (AMD EPYC, Intel Xeon).", "rev-vdW-DF2 single point on a slab in our DFT code, with a search for lower electronic states, 4 runs (190 to 191 atoms): 68 to 1,295 s each on 16 vCPUs (AMD EPYC, Intel Xeon).", "a search for a fragment's poses with the learned potential PET-MAD (127 atoms): 40 s on 16 vCPUs (AMD EPYC).", "a search for a fragment's poses among spectators with the learned potential PET-MAD (191 atoms): 1,705 s on 16 vCPUs (Intel Xeon).", "r²SCAN+rVV10 single point on a slab in our DFT code, with a search for lower electronic states, 2 runs (190 to 191 atoms): 511 to 770 s each on 16 vCPUs (Intel Xeon).", "optB88-vdW single point on a slab in our DFT code, with a search for lower electronic states, 2 runs (190 to 191 atoms): 79 to 335 s each on 16 vCPUs (AMD EPYC, Intel Xeon).", "RPBE single point on a slab in our DFT code, with a search for lower electronic states, 2 runs (190 to 191 atoms): 75 to 94 s each on 16 vCPUs (AMD EPYC).", "rev-vdW-DF2 force constants of an adsorbate by finite differences in our DFT code (191 atoms): 152 s on 16 vCPUs (AMD EPYC)."]}